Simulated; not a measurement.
{"material": "amorphous Zr₀.₆Al₀.₄O₁.₈ on monolayer MoS₂", "family": "amorphous insulators on monolayer channels", "design": {"channel": "MoS2", "host": "Zr", "guest": "Al", "share": 0.4, "nitrogen": 0}, "what": "one periodic stack of amorphous Zr₀.₆Al₀.₄O₁.₈ and monolayer MoS₂, with two interfaces", "formula": "Al16Mo12Zr24H8O76S24", "method": "A stack is periodic, with one perfect trigonal prismatic sheet of 12 formula units between the two faces of a film of the insulator. The film was melted and quenched alone by the learned potential PET-MAD, with every mass set to 25 u, and four hydrogens on each face, which extra anions balance (two H₂O in an oxide). Restraints kept it within 21 Å, the anions apart, and each hydrogen on an anion near its face. That potential, with D3's dispersion, laid the sheet on the film and set the stack's height. Then r²SCAN+rVV10 relaxed its atoms for up to about eight steps at Γ, and r²SCAN at one other k-point lined up the sheet and the film's middle by the potentials at their atoms. The insulator's edges are medians over 6 cells of the glass alone, which PET-MAD quenched and r²SCAN relaxed. They are from PBE0 with 1/ε∞ of exact exchange, in one snapshot of PET-MAD's zero-point and 300 K vibrations. The sheet is cut from the 2H crystal, as r²SCAN+rVV10 relaxes that. Its edges are the free sheet's in HSE06, each moved as spin–orbit coupling moves r²SCAN's. The code is our DFT code, but for the crystal, the spin–orbit shifts and the glass's ε∞, which are VASP's.", "check_against_measurements": {"summary": "This method failed its check, against 20 barriers for holes by photoemission on MoS₂ and WS₂ of one or more layers. A change of insulator was 1.31 eV off (root mean square), where 0.5 was allowed and predicting no change gives 1.28. The values were 1.0 eV off, and the worst, one each of TiO₂ and ZnO, 2.5 eV. Three changes of channel on silica were 0.95 eV off, against 0.57. Six conduction edges by internal photoemission were from 0.4 eV too low to 1.4 eV too high. These figures are from before hydrogen was tethered to the anions in the melt. The channel's gap, which the barrier for electrons subtracts, is unchecked, as are the density, the permittivity and the bonds.", "properties": {}}, "caveats": ["The barriers rest on the dipoles of the film's faces, which the potential and the assumed amount of hydrogen set, and the standard errors leave that out. The potential feels no long-range field, and nothing keeps a film unpolarised. So a stack's barriers are for the film's middle, between faces whose own can differ by 2 eV. An insulator that is grown on a sheet may meet it quite differently, and its screening of the sheet's gap isn't included.", "A stack has a gap if r²SCAN gives it over 0.3 eV at its one k-point. The others are averaged in, and the mean is unsound if they are the majority.", "By our own rule, a cell is partly crystallised if its cations' strongest Bragg peak is over half a perfect crystal's. Glassy ones have 0.15 to 0.4 of it, and some lie between.", "The hybrid's gaps of these glasses can miss those of real films by about 2 eV either way. Silica's is 9.9 eV against a measured 8.9 (Afanas'ev and Stesmans, 2000).", "The quick quench leaves defects in some films, such as molecules of water, or silicon with under four anions."], "against_photoemission": "This very pair wasn't compared. In the check's ZrO₂ on monolayer MoS₂, the barrier for holes is 1.51 eV below one group's measured value. In the check's ZrO₂ on multilayer MoS₂, the barrier for holes is 0.23 eV above one group's measured value. Those two groups' measurements conflict by about 1.7 eV, once the calculated change with thickness is allowed for. This design may miss by another amount.", "this_stack": {"electron_barrier_ev": 2.044, "hole_barrier_ev": 1.945, "r2scan_gap_at_one_k_point_ev": 2.143}, "mean_of_all_stacks": {"electron_barrier_ev": 2.16, "hole_barrier_ev": 1.831, "percent_with_a_gap": 100.0}, "partly_crystallised": false, "strongest_bragg_peak_of_the_cations": 0.376, "closest_pair_across_without_hydrogen": {"atoms": "S–O", "angstrom": 3.07}, "hydrogens_on_no_anion": 0, "oxygens_with_two_or_more_hydrogens": 0, "quench_ps": 14.7, "structure_from_learned_potential": {"lattice_angstrom": [[11.0, 0.0, 0.0], [-5.5, 9.526, 0.0], [0.0, 0.0, 26.838]], "sites_fractional": [["Mo", 0.1608, 0.6613, 0.0607], ["S", 0.8286, 0.3282, 0.0025], ["S", 0.8268, 0.3269, 0.1184], ["Mo", 0.3275, 0.9937, 0.0602], ["S", 0.9945, 0.6608, 0.0027], ["S", 0.9942, 0.6611, 0.1186], ["Mo", 0.1612, 0.1613, 0.0606], ["S", 0.8279, 0.8267, 0.0023], ["S", 0.8274, 0.8275, 0.1182], ["Mo", 0.3288, 0.4938, 0.0607], ["S", 0.9953, 0.1615, 0.0025], ["S", 0.9938, 0.16, 0.1185], ["Mo", 0.4924, 0.8253, 0.0594], ["S", 0.1616, 0.4941, 0.0038], ["S", 0.1613, 0.4942, 0.1185], ["Mo", 0.4939, 0.3277, 0.0603], ["S", 0.1604, 0.9943, 0.0029], ["S", 0.1611, 0.9942, 0.1182], ["Mo", 0.6608, 0.6607, 0.0602], ["S", 0.3277, 0.3275, 0.0027], ["S", 0.3281, 0.3275, 0.1185], ["Mo", 0.8284, 0.9937, 0.0599], ["S", 0.4941, 0.6593, 0.0021], ["S", 0.4948, 0.6616, 0.118], ["Mo", 0.6606, 0.161, 0.0598], ["S", 0.3262, 0.8266, 0.0021], ["S", 0.3282, 0.8277, 0.118], ["Mo", 0.8277, 0.4945, 0.0605], ["S", 0.4938, 0.1613, 0.0022], ["S", 0.4945, 0.1612, 0.118], ["Mo", 0.9939, 0.8269, 0.0605], ["S", 0.661, 0.4942, 0.0024], ["S", 0.6605, 0.4946, 0.1183], ["Mo", 0.9941, 0.3266, 0.0608], ["S", 0.6609, 0.9938, 0.0018], ["S", 0.6588, 0.9919, 0.1161], ["O", 0.76, 0.6262, 0.4461], ["Zr", 0.0543, 0.7065, 0.7166], ["Al", 0.8365, 0.8396, 0.3373], ["O", 0.7327, 0.6721, 0.6573], ["O", 0.8588, 0.5215, 0.6932], ["O", 0.5946, 0.7576, 0.5902], ["O", 0.8267, 0.2107, 0.693], ["O", 0.2699, 0.8732, 0.7225], ["O", 0.2749, 0.098, 0.7765], ["O", 0.9274, 0.5079, 0.3506], ["Zr", 0.5293, 0.616, 0.6507], ["O", 0.1079, 0.2032, 0.7339], ["Zr", 0.5143, 0.2313, 0.3754], ["O", 0.7633, 0.1108, 0.2183], ["O", 0.7204, 0.2206, 0.5251], ["Zr", 0.4542, 0.1043, 0.7435], ["Zr", 0.058, 0.8874, 0.5146], ["O", 0.1299, 0.8438, 0.4127], ["O", 0.8869, 0.629, 0.5991], ["Zr", 0.3796, 0.8275, 0.671], ["Al", 0.8669, 0.2526, 0.5686], ["Zr", 0.3314, 0.2733, 0.487], ["O", 0.9593, 0.221, 0.3993], ["O", 0.4374, 0.8573, 0.4019], ["Zr", 0.7609, 0.5215, 0.3138], ["O", 0.5135, 0.3318, 0.4407], ["O", 0.483, 0.9575, 0.5018], ["Zr", 0.5645, 0.8542, 0.3495], ["O", 0.1614, 0.6561, 0.663], ["Zr", 0.2942, 0.8095, 0.4505], ["Al", 0.3926, 0.2985, 0.651], ["Al", 0.238, 0.3869, 0.7301], ["O", 0.1354, 0.6018, 0.4256], ["O", 0.9939, 0.6805, 0.5004], ["O", 0.7371, 0.0722, 0.5995], ["O", 0.7918, 0.4978, 0.2436], ["Zr", 0.451, 0.6382, 0.5347], ["Zr", 0.1377, 0.4935, 0.6209], ["O", 0.001, 0.0606, 0.6608], ["Zr", 0.0782, 0.1252, 0.5893], ["O", 0.0155, 0.9868, 0.3502], ["O", 0.5394, 0.0303, 0.6889], ["Zr", 0.2251, 0.9196, 0.8167], ["Al", 0.739, 0.0815, 0.2814], ["O", 0.5741, 0.0053, 0.3086], ["Al", 0.6422, 0.094, 0.4754], ["O", 0.1742, 0.9434, 0.8826], ["Al", 0.2149, 0.5072, 0.4506], ["Al", 0.9024, 0.547, 0.5446], ["O", 0.1618, 0.9523, 0.5809], ["O", 0.4444, 0.2105, 0.53], ["O", 0.5222, 0.1342, 0.6045], ["O", 0.6388, 0.1634, 0.4152], ["O", 0.4334, 0.9996, 0.8044], ["O", 0.5644, 0.4153, 0.6294], ["Al", 0.6841, 0.4524, 0.4659], ["Al", 0.7464, 0.778, 0.4477], ["O", 0.9887, 0.4513, 0.5616], ["O", 0.2675, 0.2631, 0.6054], ["Zr", 0.123, 0.5063, 0.819], ["Al", 0.6667, 0.1447, 0.6433], ["O", 0.0287, 0.1389, 0.2499], ["Zr", 0.9594, 0.6371, 0.4128], ["O", 0.639, 0.2846, 0.7514], ["Zr", 0.9979, 0.1421, 0.4623], ["O", 0.879, 0.7051, 0.3576], ["O", 0.1153, 0.4064, 0.6913], ["Al", 0.1616, 0.0081, 0.3865], ["Zr", 0.837, 0.3627, 0.7392], ["Zr", 0.3942, 0.4854, 0.3473], ["O", 0.7478, 0.7049, 0.2882], ["O", 0.2586, 0.4753, 0.7853], ["O", 0.021, 0.8392, 0.6731], ["O", 0.3344, 0.5539, 0.6029], ["O", 0.9356, 0.1438, 0.5384], ["O", 0.7169, 0.4512, 0.5304], ["O", 0.2401, 0.7291, 0.8245], ["O", 0.8763, 0.2332, 0.3106], ["O", 0.2519, 0.9416, 0.4927], ["Zr", 0.7459, 0.9377, 0.5462], ["Zr", 0.0235, 0.1703, 0.321], ["O", 0.8182, 0.4288, 0.4372], ["O", 0.6323, 0.7651, 0.4965], ["O", 0.3288, 0.0851, 0.3595], ["O", 0.5466, 0.43, 0.3421], ["O", 0.0034, 0.5528, 0.7707], ["O", 0.9164, 0.9135, 0.4698], ["Al", 0.9919, 0.2142, 0.6822], ["O", 0.366, 0.8415, 0.5991], ["O", 0.1035, 0.4558, 0.888], ["O", 0.3043, 0.6524, 0.495], ["O", 0.1829, 0.147, 0.4271], ["O", 0.784, 0.961, 0.3107], ["Zr", 0.8358, 0.307, 0.3773], ["O", 0.4556, 0.6701, 0.317], ["O", 0.3856, 0.4257, 0.6923], ["O", 0.9338, 0.3103, 0.7979], ["Zr", 0.3656, 0.9956, 0.5596], ["O", 0.683, 0.305, 0.331], ["O", 0.3308, 0.1405, 0.6848], ["O", 0.0082, 0.2734, 0.6156], ["O", 0.7613, 0.0311, 0.4737], ["Al", 0.7509, 0.4971, 0.6401], ["O", 0.2154, 0.3323, 0.3244], ["O", 0.3505, 0.5119, 0.4146], ["O", 0.899, 0.8926, 0.5745], ["O", 0.0539, 0.8506, 0.7684], ["O", 0.71, 0.8117, 0.3877], ["O", 0.474, 0.7231, 0.6928], ["O", 0.1511, 0.3442, 0.4805], ["O", 0.4385, 0.4643, 0.5162], ["O", 0.1414, 0.1137, 0.5169], ["Al", 0.8938, 0.7827, 0.6259], ["Al", 0.6165, 0.2818, 0.562], ["Zr", 0.1321, 0.0304, 0.7168], ["O", 0.7537, 0.3321, 0.6163], ["H", 0.6862, 0.052, 0.1969], ["H", 0.9565, 0.1198, 0.2255], ["H", 0.7995, 0.4186, 0.2325], ["H", 0.7031, 0.718, 0.2597], ["H", 0.1653, 0.9675, 0.9162], ["H", 0.1129, 0.4554, 0.9235], ["H", 0.3404, 0.7714, 0.8199], ["H", 0.9142, 0.2203, 0.8098]]}, "structure_after_r2scan": {"lattice_angstrom": [[11.0, 0.0, 0.0], [-5.5, 9.526, 0.0], [0.0, 0.0, 26.838]], "sites_fractional": [["Mo", 0.1184, 0.6393, 0.064], ["S", 0.786, 0.3061, 0.0057], ["S", 0.7847, 0.3056, 0.1222], ["Mo", 0.2859, 0.9723, 0.0638], ["S", 0.952, 0.639, 0.0057], ["S", 0.952, 0.6391, 0.1223], ["Mo", 0.119, 0.1394, 0.064], ["S", 0.7857, 0.8054, 0.0057], ["S", 0.7854, 0.8057, 0.1222], ["Mo", 0.2858, 0.4718, 0.0641], ["S", 0.9523, 0.1394, 0.0058], ["S", 0.9521, 0.1382, 0.1221], ["Mo", 0.4507, 0.8043, 0.0632], ["S", 0.1182, 0.4716, 0.0067], ["S", 0.1186, 0.4722, 0.1223], ["Mo", 0.4521, 0.3056, 0.0639], ["S", 0.1189, 0.9726, 0.006], ["S", 0.1192, 0.9723, 0.1221], ["Mo", 0.6188, 0.639, 0.0638], ["S", 0.2856, 0.3056, 0.0057], ["S", 0.2856, 0.3054, 0.1224], ["Mo", 0.7858, 0.9721, 0.0637], ["S", 0.4516, 0.6376, 0.0054], ["S", 0.4521, 0.6392, 0.1219], ["Mo", 0.6187, 0.1395, 0.0635], ["S", 0.2843, 0.8051, 0.0053], ["S", 0.2856, 0.8056, 0.1219], ["Mo", 0.7856, 0.4725, 0.0639], ["S", 0.452, 0.1393, 0.0055], ["S", 0.4524, 0.139, 0.122], ["Mo", 0.952, 0.8053, 0.0639], ["S", 0.6189, 0.4723, 0.0057], ["S", 0.6188, 0.4725, 0.1221], ["Mo", 0.9512, 0.3048, 0.0643], ["S", 0.6187, 0.9721, 0.0053], ["S", 0.6167, 0.9703, 0.1205], ["O", 0.7721, 0.6309, 0.4461], ["Zr", 0.0633, 0.7121, 0.7164], ["Al", 0.847, 0.8444, 0.3367], ["O", 0.7367, 0.6657, 0.653], ["O", 0.8709, 0.5268, 0.6926], ["O", 0.6057, 0.7695, 0.5889], ["O", 0.8428, 0.2146, 0.6939], ["O", 0.2781, 0.891, 0.7188], ["O", 0.2877, 0.1069, 0.7752], ["O", 0.9358, 0.5112, 0.3502], ["Zr", 0.5369, 0.6307, 0.649], ["O", 0.1281, 0.2117, 0.732], ["Zr", 0.5238, 0.2368, 0.3751], ["O", 0.7698, 0.1121, 0.2174], ["O", 0.7283, 0.2254, 0.5259], ["Zr", 0.4677, 0.1155, 0.7422], ["Zr", 0.0715, 0.895, 0.5138], ["O", 0.1396, 0.8485, 0.4117], ["O", 0.9037, 0.6341, 0.5982], ["Zr", 0.3882, 0.839, 0.6697], ["Al", 0.8757, 0.261, 0.5692], ["Zr", 0.3425, 0.2809, 0.4873], ["O", 0.9712, 0.2275, 0.3983], ["O", 0.4462, 0.8605, 0.4016], ["Zr", 0.7706, 0.5257, 0.313], ["O", 0.5238, 0.3359, 0.441], ["O", 0.4953, 0.9615, 0.5016], ["Zr", 0.5764, 0.8616, 0.3496], ["O", 0.1739, 0.6621, 0.6647], ["Zr", 0.3028, 0.8144, 0.4498], ["Al", 0.4089, 0.3044, 0.646], ["Al", 0.2589, 0.3945, 0.7272], ["O", 0.1452, 0.6059, 0.4244], ["O", 0.0098, 0.6885, 0.499], ["O", 0.7522, 0.0755, 0.5999], ["O", 0.8016, 0.5009, 0.2428], ["Zr", 0.4628, 0.6478, 0.5327], ["Zr", 0.1496, 0.5028, 0.6197], ["O", 0.0175, 0.0692, 0.6596], ["Zr", 0.0895, 0.1337, 0.5881], ["O", 0.0265, 0.992, 0.3496], ["O", 0.5533, 0.0379, 0.6894], ["Zr", 0.2389, 0.9311, 0.8158], ["Al", 0.7503, 0.0859, 0.2808], ["O", 0.5856, 0.0114, 0.3082], ["Al", 0.6537, 0.1017, 0.4758], ["O", 0.187, 0.9505, 0.8826], ["Al", 0.226, 0.5126, 0.4494], ["Al", 0.9178, 0.5544, 0.5428], ["O", 0.1748, 0.9588, 0.5797], ["O", 0.4545, 0.2178, 0.5314], ["O", 0.5365, 0.1344, 0.6044], ["O", 0.6485, 0.1677, 0.4149], ["O", 0.4456, 0.0083, 0.8025], ["O", 0.5821, 0.3997, 0.6219], ["Al", 0.6952, 0.4565, 0.4658], ["Al", 0.7585, 0.7824, 0.447], ["O", 0.0038, 0.459, 0.5599], ["O", 0.281, 0.2727, 0.6018], ["Zr", 0.1426, 0.5137, 0.8157], ["Al", 0.6815, 0.1472, 0.6432], ["O", 0.0367, 0.1445, 0.2497], ["Zr", 0.9701, 0.6416, 0.4117], ["O", 0.6534, 0.292, 0.7509], ["Zr", 0.0092, 0.1482, 0.4616], ["O", 0.8892, 0.7096, 0.3567], ["O", 0.1349, 0.4147, 0.6896], ["Al", 0.1732, 0.0138, 0.3858], ["Zr", 0.8513, 0.3678, 0.7386], ["Zr", 0.4065, 0.4935, 0.3464], ["O", 0.7556, 0.7085, 0.2881], ["O", 0.2797, 0.4845, 0.7821], ["O", 0.024, 0.8412, 0.6729], ["O", 0.3472, 0.563, 0.6017], ["O", 0.9479, 0.1528, 0.5377], ["O", 0.7318, 0.4582, 0.5301], ["O", 0.2524, 0.7375, 0.8181], ["O", 0.8866, 0.2382, 0.3098], ["O", 0.2656, 0.9517, 0.4911], ["Zr", 0.759, 0.9462, 0.5448], ["Zr", 0.0342, 0.1762, 0.3212], ["O", 0.8288, 0.4329, 0.4367], ["O", 0.6454, 0.7726, 0.4955], ["O", 0.34, 0.0891, 0.3587], ["O", 0.5565, 0.4348, 0.3423], ["O", 0.0163, 0.5574, 0.7697], ["O", 0.9269, 0.9194, 0.4694], ["Al", 0.0095, 0.2228, 0.6814], ["O", 0.3695, 0.8441, 0.5981], ["O", 0.1342, 0.4749, 0.8857], ["O", 0.3134, 0.6578, 0.4939], ["O", 0.1945, 0.1521, 0.4265], ["O", 0.7953, 0.9667, 0.3107], ["Zr", 0.8443, 0.3098, 0.3766], ["O", 0.4698, 0.6787, 0.3162], ["O", 0.4063, 0.4347, 0.6876], ["O", 0.9535, 0.3168, 0.7963], ["Zr", 0.3806, 0.0042, 0.5579], ["O", 0.6923, 0.3097, 0.3304], ["O", 0.3459, 0.1513, 0.6825], ["O", 0.0219, 0.2824, 0.6151], ["O", 0.7741, 0.0406, 0.4728], ["Al", 0.7656, 0.5028, 0.6388], ["O", 0.2258, 0.3397, 0.3245], ["O", 0.3638, 0.5209, 0.4138], ["O", 0.91, 0.8977, 0.5738], ["O", 0.0668, 0.8572, 0.768], ["O", 0.721, 0.816, 0.3873], ["O", 0.486, 0.7366, 0.692], ["O", 0.1654, 0.3502, 0.4794], ["O", 0.4516, 0.4738, 0.5151], ["O", 0.1507, 0.1191, 0.5159], ["Al", 0.9022, 0.7845, 0.624], ["Al", 0.625, 0.293, 0.5656], ["Zr", 0.1474, 0.0356, 0.7143], ["O", 0.7753, 0.3332, 0.6161], ["H", 0.691, 0.0517, 0.1969], ["H", 0.9704, 0.1293, 0.2235], ["H", 0.8035, 0.4194, 0.2307], ["H", 0.7066, 0.7196, 0.2604], ["H", 0.1785, 0.9762, 0.9159], ["H", 0.1159, 0.4653, 0.9209], ["H", 0.3537, 0.7806, 0.8174], ["H", 0.939, 0.226, 0.8055]]}, "definitions": "The barrier for holes is the channel's valence edge less the insulator's, and that for electrons is the insulator's conduction edge less the channel's. By our own rule, the glass's valence edge passes over one filled level for every 20 anions, which in oxides usually puts it 0.2 to 0.7 eV under the highest, and with nitrogen can put it further. Its conduction edge passes over up to as many empty levels that are spread over fewer than ten atoms.", "run_times": ["r²SCAN and HSE06 on the channel in our DFT code, 2 runs (3 to 12 atoms): 8 to 30 s each on 16 vCPUs (AMD EPYC, Intel Xeon).", "melt, quench and vibrations of the glass with PET-MAD, 6 runs (112 atoms): 2,454 to 3,212 s each on 4 vCPUs (AMD EPYC).", "r²SCAN relaxation of the glass in our DFT code, 6 runs (112 atoms): 98 to 473 s each on 16 vCPUs (AMD EPYC, Intel Xeon).", "levels of the glass in our DFT code, once with HSE06 and twice with dielectric-dependent PBE0, 6 runs (112 atoms): 279 to 484 s each on 16 vCPUs (AMD EPYC, Intel Xeon).", "melt and quench of the film with PET-MAD, 16 runs (124 atoms): 737 to 2,290 s each on 4 vCPUs (AMD EPYC, Intel Xeon).", "relaxation of the sheet on the film with PET-MAD and D3, 16 runs (160 atoms): 459 to 663 s each on 4 vCPUs (AMD EPYC).", "r²SCAN+rVV10 relaxation of the stack in our DFT code, 16 runs (160 atoms): 52 to 189 s each on 16 vCPUs (AMD EPYC, Intel Xeon)."]}